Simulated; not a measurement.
{"formula": "P2TeO7", "space_group": "P-1", "property": "shifts of the vibrations at Γ with pressure", "method": {"name": "harmonic modes at Γ, from force constants by displacements in r²SCAN+rVV10, in cells with 2% less and more volume, with the shape and atoms relaxed", "program": "The DFT code, with our own scripts for the modes and their slopes", "known_error": "In our tests on 14 insulators without moments, half of 62 measured slopes, all under 10 cm⁻¹ per GPa, were met within 0.4, and nine in ten within 1.1."}, "notes": ["A Grüneisen parameter is −d ln ν/d ln V, and a slope is that times the frequency over the bulk modulus, both at zero pressure and 0 K.", "In our tests, two codes' Grüneisen parameters differed by up to 0.15 for lines above 170 cm⁻¹, and mostly by up to 0.4 for those from 90 to 150, and none under 90 was compared. For a line near 90 cm⁻¹ that pressure softens fast, they were −5.9 and −4.4.", "Polar modes are taken at their transverse frequencies.", "The cell's angles change too, so the axes' changes needn't add up to the volume's.", "The values leave out spin–orbit coupling.", "The remaining notes are on the crystal's structure and ground state.", "The gap in r²SCAN+rVV10 is typically 20 to 30% too narrow, by our tests.", "With spin–orbit coupling a gap in r²SCAN+rVV10 is usually too narrow, so it needn't be nearer the real one than the gap without."], "values": {"highest_mode_slope_cm-1_per_GPa": 1.1, "highest_mode_gruneisen_parameter": 0.03, "least_gruneisen_parameter_of_modes_from_50_cm-1": -0.12, "modes": [{"frequency_cm-1": 68, "symmetry": "Ag", "allowed_in": "Raman", "gruneisen_parameter": 1.4, "slope_cm-1_per_GPa": 2.9, "kinetic_energy_and_motion": "Te 47%, O 42%"}, {"frequency_cm-1": 78, "symmetry": "Ag", "allowed_in": "Raman", "gruneisen_parameter": 1.3, "slope_cm-1_per_GPa": 3.1, "kinetic_energy_and_motion": "O 47%, Te 39%"}, {"frequency_cm-1": 99, "symmetry": "Ag", "allowed_in": "Raman", "gruneisen_parameter": 3.1, "slope_cm-1_per_GPa": 9.5, "kinetic_energy_and_motion": "O 52%, Te 38%"}, {"frequency_cm-1": 104, "symmetry": "Au", "allowed_in": "infrared", "gruneisen_parameter": -0.1, "slope_cm-1_per_GPa": -0.2, "kinetic_energy_and_motion": "O 73%, Te 22%; bends P₂O₇ groups"}, {"frequency_cm-1": 123, "symmetry": "Ag", "allowed_in": "Raman", "gruneisen_parameter": 1.2, "slope_cm-1_per_GPa": 4.4, "kinetic_energy_and_motion": "O 47%, Te 44%"}, {"frequency_cm-1": 136, "symmetry": "Au", "allowed_in": "infrared", "gruneisen_parameter": 2.2, "slope_cm-1_per_GPa": 9.0, "kinetic_energy_and_motion": "O 69%, P 19%"}, {"frequency_cm-1": 138, "symmetry": "Ag", "allowed_in": "Raman", "gruneisen_parameter": 1.7, "slope_cm-1_per_GPa": 7.3, "kinetic_energy_and_motion": "O 84%"}, {"frequency_cm-1": 140, "symmetry": "Au", "allowed_in": "infrared", "gruneisen_parameter": 0.9, "slope_cm-1_per_GPa": 3.8, "kinetic_energy_and_motion": "O 86%; turns P₂O₇ groups"}, {"frequency_cm-1": 148, "symmetry": "Ag", "allowed_in": "Raman", "gruneisen_parameter": 0.7, "slope_cm-1_per_GPa": 3.2, "kinetic_energy_and_motion": "O 71%, Te 21%"}, {"frequency_cm-1": 173, "symmetry": "Au", "allowed_in": "infrared", "gruneisen_parameter": 0.75, "slope_cm-1_per_GPa": 4.0, "kinetic_energy_and_motion": "O 64%, Te 28%"}, {"frequency_cm-1": 184, "symmetry": "Ag", "allowed_in": "Raman", "gruneisen_parameter": 1.97, "slope_cm-1_per_GPa": 11.2, "kinetic_energy_and_motion": "O 66%, P 28%; shifts P₂O₇ groups"}, {"frequency_cm-1": 194, "symmetry": "Ag", "allowed_in": "Raman", "gruneisen_parameter": 0.95, "slope_cm-1_per_GPa": 5.7, "kinetic_energy_and_motion": "O 60%, Te 27%"}, {"frequency_cm-1": 201, "symmetry": "Au", "allowed_in": "infrared", "gruneisen_parameter": 0.93, "slope_cm-1_per_GPa": 5.8, "kinetic_energy_and_motion": "O 79%"}, {"frequency_cm-1": 211, "symmetry": "Ag", "allowed_in": "Raman", "gruneisen_parameter": 0.93, "slope_cm-1_per_GPa": 6.0, "kinetic_energy_and_motion": "O 62%, Te 21%, P 16%"}, {"frequency_cm-1": 233, "symmetry": "Ag", "allowed_in": "Raman", "gruneisen_parameter": 1.0, "slope_cm-1_per_GPa": 7.2, "kinetic_energy_and_motion": "O 83%"}, {"frequency_cm-1": 235, "symmetry": "Au", "allowed_in": "infrared", "gruneisen_parameter": 0.77, "slope_cm-1_per_GPa": 5.6, "kinetic_energy_and_motion": "O 88%; bends P₂O₇ groups"}, {"frequency_cm-1": 241, "symmetry": "Au", "allowed_in": "infrared", "gruneisen_parameter": 0.39, "slope_cm-1_per_GPa": 2.9, "kinetic_energy_and_motion": "O 70%, Te 25%"}, {"frequency_cm-1": 259, "symmetry": "Au", "allowed_in": "infrared", "gruneisen_parameter": 0.4, "slope_cm-1_per_GPa": 3.2, "kinetic_energy_and_motion": "O 49%, Te 37%"}, {"frequency_cm-1": 271, "symmetry": "Ag", "allowed_in": "Raman", "gruneisen_parameter": 0.63, "slope_cm-1_per_GPa": 5.3, "kinetic_energy_and_motion": "O 64%, Te 26%"}, {"frequency_cm-1": 294, "symmetry": "Au", "allowed_in": "infrared", "gruneisen_parameter": 0.37, "slope_cm-1_per_GPa": 3.3, "kinetic_energy_and_motion": "O 77%"}, {"frequency_cm-1": 301, "symmetry": "Ag", "allowed_in": "Raman", "gruneisen_parameter": 0.92, "slope_cm-1_per_GPa": 8.5, "kinetic_energy_and_motion": "O 82%"}, {"frequency_cm-1": 317, "symmetry": "Au", "allowed_in": "infrared", "gruneisen_parameter": 0.9, "slope_cm-1_per_GPa": 8.8, "kinetic_energy_and_motion": "O 97%; bends P₂O₇ groups"}, {"frequency_cm-1": 347, "symmetry": "Ag", "allowed_in": "Raman", "gruneisen_parameter": 0.53, "slope_cm-1_per_GPa": 5.7, "kinetic_energy_and_motion": "O 91%; bends P₂O₇ groups"}, {"frequency_cm-1": 363, "symmetry": "Au", "allowed_in": "infrared", "gruneisen_parameter": 0.36, "slope_cm-1_per_GPa": 4.0, "kinetic_energy_and_motion": "O 87%; bends P₂O₇ groups"}, {"frequency_cm-1": 373, "symmetry": "Ag", "allowed_in": "Raman", "gruneisen_parameter": 0.41, "slope_cm-1_per_GPa": 4.7, "kinetic_energy_and_motion": "O 88%; bends P₂O₇ groups"}, {"frequency_cm-1": 391, "symmetry": "Au", "allowed_in": "infrared", "gruneisen_parameter": 0.51, "slope_cm-1_per_GPa": 6.1, "kinetic_energy_and_motion": "O 91%; bends P₂O₇ groups"}, {"frequency_cm-1": 396, "symmetry": "Ag", "allowed_in": "Raman", "gruneisen_parameter": 0.11, "slope_cm-1_per_GPa": 1.4, "kinetic_energy_and_motion": "O 90%; bends P₂O₇ groups"}, {"frequency_cm-1": 408, "symmetry": "Au", "allowed_in": "infrared", "gruneisen_parameter": 0.33, "slope_cm-1_per_GPa": 4.2, "kinetic_energy_and_motion": "O 94%; bends P₂O₇ groups"}, {"frequency_cm-1": 456, "symmetry": "Au", "allowed_in": "infrared", "gruneisen_parameter": 0.23, "slope_cm-1_per_GPa": 3.2, "kinetic_energy_and_motion": "O 78%, P 21%; bends P₂O₇ groups"}, {"frequency_cm-1": 457, "symmetry": "Ag", "allowed_in": "Raman", "gruneisen_parameter": 0.39, "slope_cm-1_per_GPa": 5.5, "kinetic_energy_and_motion": "O 81%, P 17%; bends P₂O₇ groups"}, {"frequency_cm-1": 465, "symmetry": "Ag", "allowed_in": "Raman", "gruneisen_parameter": 0.59, "slope_cm-1_per_GPa": 8.5, "kinetic_energy_and_motion": "O 90%; bends P₂O₇ groups"}, {"frequency_cm-1": 473, "symmetry": "Au", "allowed_in": "infrared", "gruneisen_parameter": 0.22, "slope_cm-1_per_GPa": 3.2, "kinetic_energy_and_motion": "O 62%, P 37%; bends P₂O₇ groups"}, {"frequency_cm-1": 505, "symmetry": "Ag", "allowed_in": "Raman", "gruneisen_parameter": 0.17, "slope_cm-1_per_GPa": 2.6, "kinetic_energy_and_motion": "O 64%, P 32%; bends P₂O₇ groups"}, {"frequency_cm-1": 519, "symmetry": "Au", "allowed_in": "infrared", "gruneisen_parameter": 0.09, "slope_cm-1_per_GPa": 1.4, "kinetic_energy_and_motion": "O 70%, P 30%; bends P₂O₇ groups"}, {"frequency_cm-1": 524, "symmetry": "Ag", "allowed_in": "Raman", "gruneisen_parameter": 0.39, "slope_cm-1_per_GPa": 6.2, "kinetic_energy_and_motion": "O 74%, P 25%; bends P₂O₇ groups"}, {"frequency_cm-1": 534, "symmetry": "Ag", "allowed_in": "Raman", "gruneisen_parameter": 0.11, "slope_cm-1_per_GPa": 1.8, "kinetic_energy_and_motion": "O 79%, P 21%; bends P₂O₇ groups"}, {"frequency_cm-1": 544, "symmetry": "Au", "allowed_in": "infrared", "gruneisen_parameter": 0.13, "slope_cm-1_per_GPa": 2.1, "kinetic_energy_and_motion": "O 75%, P 23%; bends P₂O₇ groups"}, {"frequency_cm-1": 578, "symmetry": "Au", "allowed_in": "infrared", "gruneisen_parameter": 0.08, "slope_cm-1_per_GPa": 1.4, "kinetic_energy_and_motion": "O 69%, P 28%; bends P₂O₇ groups"}, {"frequency_cm-1": 582, "symmetry": "Ag", "allowed_in": "Raman", "gruneisen_parameter": 0.05, "slope_cm-1_per_GPa": 0.9, "kinetic_energy_and_motion": "O 71%, P 26%; bends P₂O₇ groups"}, {"frequency_cm-1": 624, "symmetry": "Au", "allowed_in": "infrared", "gruneisen_parameter": 0.24, "slope_cm-1_per_GPa": 4.7, "kinetic_energy_and_motion": "O 65%, P 33%; bends P₂O₇ groups"}, {"frequency_cm-1": 642, "symmetry": "Ag", "allowed_in": "Raman", "gruneisen_parameter": 0.28, "slope_cm-1_per_GPa": 5.5, "kinetic_energy_and_motion": "O 68%, P 29%; bends P₂O₇ groups"}, {"frequency_cm-1": 742, "symmetry": "Au", "allowed_in": "infrared", "gruneisen_parameter": 0.39, "slope_cm-1_per_GPa": 8.9, "kinetic_energy_and_motion": "O 53%, P 47%; stretches P–O symmetrically"}, {"frequency_cm-1": 761, "symmetry": "Ag", "allowed_in": "Raman", "gruneisen_parameter": 0.43, "slope_cm-1_per_GPa": 10.0, "kinetic_energy_and_motion": "O 56%, P 44%; stretches P–O symmetrically"}, {"frequency_cm-1": 890, "symmetry": "Ag", "allowed_in": "Raman", "gruneisen_parameter": 0.29, "slope_cm-1_per_GPa": 7.9, "kinetic_energy_and_motion": "O 79%, P 21%; stretches P–O"}, {"frequency_cm-1": 896, "symmetry": "Au", "allowed_in": "infrared", "gruneisen_parameter": 0.32, "slope_cm-1_per_GPa": 8.8, "kinetic_energy_and_motion": "O 79%, P 21%; stretches P–O"}, {"frequency_cm-1": 981, "symmetry": "Ag", "allowed_in": "Raman", "gruneisen_parameter": 0.34, "slope_cm-1_per_GPa": 10.4, "kinetic_energy_and_motion": "O 62%, P 38%; stretches P–O antisymmetrically"}, {"frequency_cm-1": 993, "symmetry": "Au", "allowed_in": "infrared", "gruneisen_parameter": 0.26, "slope_cm-1_per_GPa": 8.0, "kinetic_energy_and_motion": "O 63%, P 37%; stretches P–O antisymmetrically"}, {"frequency_cm-1": 1019, "symmetry": "Au", "allowed_in": "infrared", "gruneisen_parameter": 0.02, "slope_cm-1_per_GPa": 0.7, "kinetic_energy_and_motion": "O 85%; stretches P–O antisymmetrically"}, {"frequency_cm-1": 1022, "symmetry": "Ag", "allowed_in": "Raman", "gruneisen_parameter": 0.19, "slope_cm-1_per_GPa": 6.0, "kinetic_energy_and_motion": "O 68%, P 31%; stretches P–O antisymmetrically"}, {"frequency_cm-1": 1037, "symmetry": "Ag", "allowed_in": "Raman", "gruneisen_parameter": 0.03, "slope_cm-1_per_GPa": 0.9, "kinetic_energy_and_motion": "O 90%; stretches P–O"}, {"frequency_cm-1": 1052, "symmetry": "Au", "allowed_in": "infrared", "gruneisen_parameter": 0.17, "slope_cm-1_per_GPa": 5.7, "kinetic_energy_and_motion": "O 74%, P 26%; stretches P–O"}, {"frequency_cm-1": 1075, "symmetry": "Au", "allowed_in": "infrared", "gruneisen_parameter": 0.05, "slope_cm-1_per_GPa": 1.7, "kinetic_energy_and_motion": "O 75%, P 25%; stretches P–O"}, {"frequency_cm-1": 1082, "symmetry": "Ag", "allowed_in": "Raman", "gruneisen_parameter": 0.02, "slope_cm-1_per_GPa": 0.7, "kinetic_energy_and_motion": "O 69%, P 30%; stretches P–O"}, {"frequency_cm-1": 1112, "symmetry": "Au", "allowed_in": "infrared", "gruneisen_parameter": -0.08, "slope_cm-1_per_GPa": -2.8, "kinetic_energy_and_motion": "O 58%, P 42%; stretches P–O antisymmetrically"}, {"frequency_cm-1": 1116, "symmetry": "Ag", "allowed_in": "Raman", "gruneisen_parameter": -0.12, "slope_cm-1_per_GPa": -4.2, "kinetic_energy_and_motion": "O 61%, P 39%; stretches P–O antisymmetrically"}, {"frequency_cm-1": 1140, "symmetry": "Ag", "allowed_in": "Raman", "gruneisen_parameter": 0.15, "slope_cm-1_per_GPa": 5.1, "kinetic_energy_and_motion": "O 58%, P 42%; stretches P–O antisymmetrically"}, {"frequency_cm-1": 1201, "symmetry": "Au", "allowed_in": "infrared", "gruneisen_parameter": 0.03, "slope_cm-1_per_GPa": 1.1, "kinetic_energy_and_motion": "O 60%, P 40%; stretches P–O antisymmetrically"}], "bulk_modulus_GPa": 32, "percent_change_of_axes_for_1_percent_of_volume": {"a": 0.24, "b": 0.22, "c": 0.46}}, "structure": {"cell": {"a": 5.156, "b": 6.889, "c": 7.999, "alpha": 69.22, "beta": 78.84, "gamma": 87.96}, "sites": [["P", "2i", 0.2097, 0.1246, 0.1559], ["P", "2i", 0.1999, 0.4648, 0.2815], ["Te", "2i", 0.2807, 0.2143, 0.7054], ["O", "2i", 0.0457, 0.315, 0.4563], ["O", "2i", 0.0833, 0.9465, 0.769], ["O", "2i", 0.0535, 0.6675, 0.1974], ["O", "2i", 0.2162, 0.3639, 0.1253], ["O", "2i", 0.2969, 0.1115, 0.9666], ["O", "2i", 0.3877, 1.0096, 0.2831], ["O", "2i", 0.4806, 0.5126, 0.2878]], "relaxed_in": "r²SCAN+rVV10", "starting_structure": "a guess, made by putting other elements into another crystal's structure, and relaxing or resizing it with learned potentials"}, "ground_state": {"method": "r²SCAN+rVV10", "program": "dft", "energy_above_hull_meV_per_atom": 10, "magnetic_order": "none"}, "notes_on_the_results": {"notes": ["A separate calculation of its harmonic spectrum, by frozen waves, found no imaginary mode at its own wavevectors.", "The remaining notes are on the crystal's structure and ground state.", "The crystal lies 10 meV per atom above another structure of this formula, one from our own calculations in space group P-1 too, whose strongest bonds, judged by their lengths, form layers."]}, "run_times": {"this_property": ["r²SCAN+rVV10 relaxation in a fixed cell, 11 runs (20 atoms, 160 k-points): from 16 s (4 steps) to 87 s (8 steps) on 16 vCPUs, summing to 8.7 min.", "r²SCAN+rVV10 finite-difference Γ-point phonons with their ground state, 3 runs (20 atoms, 45 k-points): 2.0 to 7.0 min each on 16 vCPUs, summing to 15 min.", "Together these used 6.3 vCPU-hours."]}}